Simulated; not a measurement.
{"formula": "K2Li2NpSe4", "space_group": "C2/m", "property": "altermagnetism and spin splitting", "method": {"name": "r²SCAN+rVV10", "program": "dft", "known_error": "Its classing of a given order agreed with a second analysis for all 137 antiferromagnets in our tests, so it is as sure as the calculated order and structure."}, "notes": ["These values belong to the calculated collinear order, which may well not be the real one, and another order would have others.", "The values leave out spin–orbit coupling.", "The remaining notes are on the crystal's structure and ground state.", "A partly filled 5f shell has several states in r²SCAN, and a calculation can end in one that is up to 0.1 eV per atom above the lowest, with another gap and another ranking of the magnetic orders.", "The moments on neptunium are the spins alone, without the orbital moment, which opposes the spin and is usually as large or larger. The real moments on neptunium, and their order, may be quite different, or they may vanish.", "r²SCAN puts the filled 5f levels of neptunium too high and the empty ones too low, so the real gap may be much wider than r²SCAN's.", "With spin–orbit coupling a gap in r²SCAN+rVV10 is usually too narrow, so it needn't be nearer the real one than the gap without.", "r²SCAN+rVV10 can choose the wrong magnetic order, or give one to a crystal that really has none."], "structure": {"cell": {"a": 15.249, "b": 4.211, "c": 7.707, "beta": 110.53}, "sites": [["K", "4i", 0.1377, 0, 0.5623], ["Li", "4i", 0.317, 0, 0.0108], ["Np", "2a", 0, 0, 0], ["Se", "4i", 0.1965, 0, 0.1776], ["Se", "4i", 0.4836, 0, 0.2378]], "relaxed_in": "r²SCAN+rVV10", "starting_structure": "a calculated one from the Alexandria database"}, "values": {"is_altermagnet": false, "largest_spin_moment_within_a_sphere_μB": 3.05}, "ground_state": {"method": "r²SCAN+rVV10", "program": "dft", "energy_above_hull_meV_per_atom": 0, "magnetic_order": "antiferromagnetic"}, "notes_on_the_results": {"notes": ["In the calculated order, spins are opposed in all of the Np–Np pairs at 4.21 Å. The real crystal's pattern can be another.", "It isn't an altermagnet, since a translation takes one spin's atoms to the other's, which makes the two spins' bands the same at every k-point. None of the orders that were searched is one."]}}